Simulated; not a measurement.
{"formula": "Cs8Sb2S", "space_group": "Immm", "property": "orbital make-up of the electronic states", "method": {"name": "r²SCAN+rVV10, with Löwdin's projections of the states", "program": "our DFT code", "known_error": "In our tests on 61 crystals, our DFT code and VASP agreed within 0.05 eV on a centre and 1 point on a share nine times in ten, but another choice of orbitals often changes a share by 10 to 60% of itself, and typically moves a centre by 0.1 eV, or by 0.3 for an early metal's d and 0.7 for a metal's p."}, "notes": ["Our DFT code projects the states on free atoms' orbitals, made orthogonal by Löwdin's method, and our own script averages over energy, so counts and shares are approximate.", "A shell's centre is the mean energy of the middle 80% of its filled states, over all its element's atoms, and its marks are the means around their 10% and 90% points. Its count includes its share of the bonds, so a formally empty shell has one too.", "Energies are from the valence-band top, and states are counted down to −17 eV. A shell may have gaps between its marks, so its centre is a mean and needn't be a level. Weight in a distant band can pull a mark far out, and the centre too.", "The shares of the highest filled and the lowest empty state are means over any states that are degenerate with them. Those within 0.3 eV can differ, since a flatter band nearby can outweigh that state.", "The empty d shell of Cs isn't projected on, so the other atoms' shares take in part of that weight.", "These states are calculated without spin–orbit coupling, which would split Cs 5p and Sb 5p.", "The remaining notes are on the crystal's structure and ground state.", "Without spin–orbit coupling, a narrow gap in r²SCAN+rVV10 of a compound of Sb, Te, Hg or Tl can be too wide as well as too narrow."], "caution": "Some of these results are doubtful; see the notes after them.", "values": {"filled_shells": {"Cs 5p": {"electrons_per_atom": 6.0, "centre_eV": -10.03, "lower_mark_eV": -10.7, "upper_mark_eV": -9.5}, "Sb 5s": {"electrons_per_atom": 1.8, "centre_eV": -7.16, "lower_mark_eV": -7.6, "upper_mark_eV": -7.1}, "Sb 5p": {"electrons_per_atom": 4.8, "centre_eV": -0.4, "lower_mark_eV": -0.7, "upper_mark_eV": -0.2}, "S 3p": {"electrons_per_atom": 5.4, "centre_eV": -1.88, "lower_mark_eV": -2.0, "upper_mark_eV": -1.8}}, "shares_within_0.3_eV_of_the_valence_band_top_percent": {"Sb 5p": 86, "S 3p": 1, "the rest": 14}, "shares_within_0.3_eV_of_the_conduction_band_bottom_percent": {"Sb 5s": 6, "Sb 5p": 5, "S 3p": 1, "the rest": 88}, "shares_of_the_highest_filled_state_percent": {"Sb 5p": 92, "the rest": 8}, "shares_of_the_lowest_empty_state_percent": {"Sb 5s": 8, "Sb 5p": 2, "the rest": 90}}, "structure": {"cell": {"a": 6.321, "b": 8.495, "c": 19.109}, "sites": [["Cs", "4g", 0, 0.2465, 0], ["Cs", "4i", 0, 0, 0.1965], ["Cs", "8l", 0, 0.2498, 0.3603], ["Sb", "4j", 0.5, 0, 0.3234], ["S", "2b", 0, 0.5, 0.5]], "relaxed_in": "r²SCAN+rVV10", "starting_structure": "a calculated one from the Alexandria database"}, "ground_state": {"method": "r²SCAN+rVV10", "program": "our DFT code", "energy_above_hull_meV_per_atom": 21, "magnetic_order": "none"}, "notes_on_the_results": {"notes": ["The highest energy at which Cs 5p holds most of the states is −9.34 eV, and the next band begins 2.00 eV above that.", "The rest of the states lies in shells that aren't named, such as most elements' outer s, or in no orbital, as between the atoms. At the conduction-band bottom it is so large that the named shells are a poor description. Most metals' empty p shells aren't projected on, so their neighbours' counts and shares take in part of that weight.", "The remaining notes are on the crystal's structure and ground state.", "The crystal's relaxation began in space group C2/m with 11 atoms in the primitive cell, and ended within 0.03 Å of the higher symmetry of space group Immm."]}, "run_times": {"this_property": ["Our DFT code, r²SCAN+rVV10 single point with density of states (11 atoms, 100 k-points, 567-point k-mesh for the density of states): 72 s on 16 vCPUs (Intel Xeon)."]}}